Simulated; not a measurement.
{"formula": "K2CuTe2", "space_group": "C2/m", "property": "Bader charges", "method": {"name": "r²SCAN+rVV10, with Bader's analysis of the density", "program": "our DFT code", "known_error": "In our tests on over 100 crystals, our DFT code's and VASP's mean charges of an element differed by 0.01 e in the median, and by about 0.3 e at most, in perchlorates, where our DFT code's match a calculation with all the electrons."}, "notes": ["Sites are numbered by element in the order of the structure's list, and are given only where an element's atoms differ by 0.05 e or more.", "A Bader charge is not an oxidation state: in a salt it's usually smaller, and in an alloy it also counts how the atoms share the space.", "Our own script averages the atoms' charges, and gives any maximum of the density on a bond between two like atoms of a non-metal or metalloid to those atoms.", "Electrons between the atoms, as in an electride, count as an atom's unless the density has a maximum there.", "The values leave out spin–orbit coupling."], "structure": {"cell": {"a": 12.937, "b": 4.24, "c": 12.72, "beta": 109.59}, "sites": [["K", "4i", 0.0783, 0, 0.4037], ["K", "4i", 0.3313, 0, 0.8701], ["Cu", "4i", 0.4007, 0, 0.1959], ["Te", "4i", 0.0618, 0, 0.8879], ["Te", "4i", 0.3317, 0, 0.3534]], "relaxed_in": "r²SCAN+rVV10", "starting_structure": "a calculated one from the Alexandria database"}, "values": {"mean_charges_e": {"K": 0.79, "Cu": 0.08, "Te": -0.83}, "charges_of_unlike_sites_e": {"Te1": -0.74, "Te2": -0.92}, "mean_basin_volumes_Å3": {"K": 22.7, "Cu": 20.4, "Te": 49.2}}, "ground_state": {"method": "r²SCAN+rVV10", "program": "our DFT code", "energy_above_hull_meV_per_atom": 45, "magnetic_order": "none"}, "run_times": {"this_property": ["Our DFT code, r²SCAN+rVV10 single point with Bader charges (10 atoms, 288 k-points): 33 s on 16 vCPUs (Intel Xeon)."]}}